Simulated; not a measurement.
{"formula": "PrRh2Si2", "space_group": "I4/mmm", "property": "optical response and colour of a metal", "method": {"name": "r²SCAN", "program": "our DFT code", "known_error": "In our tests on 21 metals, its reflectance near 633 nm missed the measured one by 4 percentage points in the median, but by 19 to 28 in copper, TiN and AuAl₂, and in an earlier test by 38 in VN."}, "notes": ["The spectrum is that of independent particles, without local fields or spin–orbit coupling. The free electrons' damping isn't calculated, but taken as 0.1 eV. The transitions between bands are smeared by 0.1 eV, and their lifetimes, which would smooth peaks and dips, are left out.", "A reflectance is a flat surface's at normal incidence, and the colour is that of its mirror reflection in daylight. They and ε are means over polarisations. The film is free-standing and has that mean ε, and the sunlight is AM1.5G. The sphere is far smaller than the wavelength, and a value for a range is a mean over photon energy. The dip is the lowest clear local minimum from 390 to 750 nm, and its place is only rough.", "The 4f electrons of Pr are held in the core, so every transition from or to them is missing.", "The lowest plasmon is taken as the first energy at which ε₁ rises through zero with an ε₂ under 2, or under 5 if that zero is sharp. The strongest peak of energy loss can lie far higher.", "The remaining notes are on the crystal's structure and ground state.", "Pr is calculated as trivalent, with its 4f electrons held in the core, so their moment and levels are left out. Its PAW file is pslibrary's, regenerated with an added f projector that was set by agreement with VASP."], "values": {"unscreened_plasma_energy_of_free_electrons_eV": 4.25, "least_unscreened_plasma_energy_over_polarisations_eV": 3.65, "polarisation_of_plasmon_and_onset": "along c", "lowest_plasmon_eV": 2.55, "interband_onset_eV": null, "width_of_clear_window_above_plasmon_eV": 0.0, "reflectance_percent": {"450 nm": 39, "550 nm": 49, "633 nm": 53, "650 nm": 54}, "permittivity_at_633_nm": {"ε1": -2.2, "ε2": 16}, "dip_in_reflectance": {"wavelength_nm": 480, "reflectance_percent": 38}, "interband_ε2": {"0.5 eV": 44, "0.75 eV": 41, "1 eV": 31, "1.25 eV": 24, "1.5 eV": 20, "2 eV": 15, "3 eV": 12, "5 eV": 7.7}, "plasmonic_quality_−ε1/ε2_at_633_nm": 0.14, "colour_CIELAB": {"L*": 75, "a*": 2, "b*": 11, "C*": 11}, "sunlight_absorbed_by_an_opaque_piece_percent": 44, "daylight_through_a_10_nm_film_percent": 35, "width_of_hyperbolic_range_eV": 0.0, "absorption_of_a_small_sphere_in_water_um2_per_um3": {"400 to 700 nm": 20, "700 to 1350 nm": 5.6}, "mean_interband_ε2_from_800_to_2500_nm": 32}, "structure": {"cell": {"a": 4.1, "c": 10.219}, "sites": [["Pr", "2a", 0, 0, 0], ["Rh", "4d", 0, 0.5, 0.25], ["Si", "4e", 0, 0, 0.3728]], "relaxed_in": "r²SCAN", "starting_structure": "a calculated one from the Materials Project"}, "ground_state": {"method": "r²SCAN", "program": "our DFT code", "energy_above_hull_meV_per_atom": 0, "magnetic_order_without_4f_moments": "none"}, "notes_on_the_results": {"notes": ["The free electrons' plasma energy is 4.25 eV (3.6 across c and 5.2 along c). The plasmon is given for light polarised along c, where the crystal conducts best. With the transitions between bands, the lowest plasmon lies at 2.55 eV, where that polarisation's ε₁ rises through zero and ε₂, with the free electrons' part, is 4.5. With such a loss a zero counts only if its width is under a fifth of its energy, and this one's width is 0.42 eV. By axis, the lowest plasmons are: none under 8 eV (a zero at 0.62 eV is too damped) across c and 2.55 eV along c.", "Up to 8 eV, the mean ε₂ of the transitions between bands has a local peak of 9.7 at 4.0 eV. For light polarised along c, the ε₂ of the transitions between bands is already over 1 at 0.3 eV, the lowest energy that is looked at, so no onset is given. It is over 1 at the plasmon, so no clear window, in which it would stay under 1, opens there.", "Between 0.5 and 5 eV, a small sphere of it in water absorbs with its most prominent peak at 2.45 eV, where its cross-section for each volume is 28 μm² per μm³ and ε is −2.5 + 5.0i for the polarisation that absorbs most. By 5 eV that cross-section has risen further, to 44. The sphere's plasmon needs ε₁ near −3.5 and a small ε₂.", "From 0.63 eV to 1.47 eV, ε₁ is negative for one polarisation and positive for another, and that is the widest of several such stretches. But to count as hyperbolic it has to be larger in size than ε₂ in both, and no such range is 0.05 eV wide. Within that stretch it comes nearest at 0.80 eV, where ε is 10 + 35i across c and −55 + 65i along c."]}, "run_times": {"this_property": ["Our DFT code, r²SCAN single point with independent-particle optics (5 atoms, 864 k-points, 42 empty bands): 2.5 min on 4 vCPUs (AMD EPYC)."]}}